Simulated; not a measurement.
{"what": "The passage of one Sc atom through monolayer 1H-WSe₂ with a vacancy of one W and three of its Se neighbours (cut from the upper face).", "series": ["Metals through monolayer 1H-WSe₂ with a vacancy of one W and three of its Se neighbours (cut from the upper face) (the metal changes)", "Sc through openings in monolayer 1H-WSe₂ (the opening changes)"], "method": "Plane-wave PAW DFT in our DFT code, with a smooth cutoff about 450 eV, Gaussian smearing of 0.01 eV, a dipole correction and a search for lower electronic states at each minimum and top. Structures, and every value that names no other method, are from r²SCAN+rVV10 on Γ alone, at its own lattice constant. The values of HSE06+rVV10, rev-vdW-DF2, RPBE are single points at those structures, and not their own minima or saddles. HSE06's rVV10 has our DFT code's own fitted damping. RPBE has no dispersion. Each value under energies includes the change that r²SCAN+rVV10 gave on a Γ-centred 3×3 k-mesh. The periodic cell is neutral, with one guest, and the sheet free-standing, with no substrate, metal film or field. Energies are static, with no zero-point or thermal terms, and with collinear spin and no spin–orbit coupling.", "search": "The learned potential PET-MAD-S 1.6 proposed the structures: it dropped the atom on up to ten spots of each face (or of one, where they're alike) and put it at 16 random places in the sheet, all within 2.5 Å of the defect's middle. The minima and tops given here were then relaxed in r²SCAN+rVV10, with every atom free and the cell fixed, the tops by a climbing elastic band. The atom was also dropped into the widest channel, and straight over the potential's best landing, in r²SCAN+rVV10 itself. The path is the lowest over all those hops, which may be joined through copies by symmetry. Hops that looked far lower than the highest weren't climbed. No path was tried on which the atom stays behind in place of one of the sheet's, so a lower route may exist. The landings and the path were chosen on the coarser k-mesh. In choosing the deepest minimum, three more within 0.15 eV of the lowest were also compared on the finer one.", "lab_check": "The barriers are unchecked, as we found no measured one for a metal's passage through a known opening. Against related measurements, mostly on supported sheets or bulk crystals, r²SCAN+rVV10 missed two of our marks. Taking a top under the free atom's energy plus 0.3 eV as passable, it gave 4 of 5 reported outcomes (3 of them inferred with DFT's help), but not the only one that was blocked, Au at bilayer silica. For K on graphene it gave a binding 46% (0.46 eV) stronger, and a height just over 7% lower, than those on graphite, against marks of 25% and 7%. It met our marks on 6 bond lengths in graphene's holes (1.2% off on average; 4 are EXAFS fits of N-doped carbon powders) and on adatoms' sites and magnetism (5 of 6 right, but not Co's site).", "known_errors": "The search can miss a lower path or minimum. A second one, with other random starts and twice the effort, moved 5 of 58 random cases' barriers by over 0.1 eV: one down by 0.4 eV (53%), and four up by 8 to 14%. Another learned potential led DFT to a barrier over 0.1 eV lower in 2 of 27 (by 4 to 5%), and to such a deeper minimum in 1 of 28 (by 7% of its binding). Cells about twice as large moved 10 barriers by 0.05 eV on average (1.5% of their mean, but 45% of the smallest), and their binding energies by up to 7%, though the cases that depend most on the k-mesh weren't among them. In 4 cases VASP, on the same structures, differed by up to 0.02 eV in the barrier (at most 8%) and up to 0.13 eV in the binding energy (29% of that one).", "definitions": "A minimum counts if the guest has pulled none of the sheet's atoms from its place and lies within 3.3 Å of the defect's axis, or else only where no other was found. A landing is the lowest such one that an atom dropped from that side relaxed into, which can lie within the sheet, or at which the proposed paths stopped at over 2.2 Å from the middle on that side, if the way from there has the same top. A barrier is the path's top over that landing, so it leaves out the energy to get away again afterwards. The binding energy is the free atom's and the empty sheet's, less that of the deepest minimum that counts, which needn't lie on the path. A height is over the sheet's middle plane, as that lies about the atom. The solid metal is hcp Sc.", "empty_sheet": {"cell": "W26Se51", "unstrained_lattice_constant_A": 3.299, "faces_are_alike": false, "widest_straight_channel_radius_to_the_nuclei_A": 1.76, "cell_moment_muB": {"r²SCAN+rVV10": 0.0, "HSE06+rVV10": 0.0, "rev-vdW-DF2": 0.0, "RPBE": 0.0}, "highest_filled_and_lowest_empty_level_from_the_upper_vacuum_eV": {"r²SCAN+rVV10": [-5.17, -4.31], "HSE06+rVV10": [-5.39, -4.2]}, "about": "This is the lowest form that was found from starts near the plain cut. One whose atoms have hopped to other sites could be lower.", "largest_move_as_the_opening_relaxed_A": 2.64, "rebuilt": "Its lowest form that was found, which is used here, has moved one Se from a height of -1.7 to 0.9 Å."}, "free_atom_moment_muB": {"r²SCAN+rVV10": 1.0, "HSE06+rVV10": 1.0, "rev-vdW-DF2": 1.0, "RPBE": 1.0}, "outcome": "In r²SCAN+rVV10 the opening holds the atom 4.8 eV more tightly than the perfect sheet does, so getting away costs more than passing.", "energies": {"barrier_from_above_eV": {"r²SCAN+rVV10": 0.42, "HSE06+rVV10": 0.35, "rev-vdW-DF2": 0.48, "RPBE": 0.44}, "barrier_from_below_eV": {"r²SCAN+rVV10": 0.08, "HSE06+rVV10": 0.01, "rev-vdW-DF2": 0.11, "RPBE": 0.08}, "binding_energy_eV": {"r²SCAN+rVV10": 6.37, "HSE06+rVV10": 6.22, "rev-vdW-DF2": 6.21, "RPBE": 5.63}, "top_over_the_free_atom_eV": {"r²SCAN+rVV10": -5.96, "HSE06+rVV10": -5.88, "rev-vdW-DF2": -5.72, "RPBE": -5.19}, "deepest_minimum_over_the_solid_metal_eV": {"r²SCAN+rVV10": -2.18}, "top_over_the_solid_metal_eV": {"r²SCAN+rVV10": -1.76}, "deepest_minimum_over_an_adatom_on_the_perfect_sheet_eV": {"r²SCAN+rVV10": -4.8, "HSE06+rVV10": -5.04, "rev-vdW-DF2": -4.72, "RPBE": -4.72}, "top_over_an_adatom_on_the_perfect_sheet_eV": {"r²SCAN+rVV10": -4.38, "HSE06+rVV10": -4.69, "rev-vdW-DF2": -4.24, "RPBE": -4.28}}, "agreement": {"barrier_from_above": "The 4 functionals span 0.13 eV (31% of r²SCAN+rVV10's value), and agree on the sign.", "binding_energy": "The 4 functionals span 0.74 eV (12% of r²SCAN+rVV10's value), and agree on the sign.", "top_over_the_free_atom": "The 4 functionals span 0.77 eV (13% of r²SCAN+rVV10's value), and agree on the sign."}, "rates": {"about": "log₁₀ of the passages a second of an atom at the upper landing, by Arrhenius's law with an assumed, and not calculated, attempt frequency of 10¹³ per second. It leaves out getting away on the far side, and the atom's leaving by easier ways.", "at_100_C": {"r²SCAN+rVV10": 7.3, "HSE06+rVV10": 8.3, "rev-vdW-DF2": 6.5, "RPBE": 7.1, "spread_in_decades": 1.8}, "at_400_C": {"r²SCAN+rVV10": 9.9, "HSE06+rVV10": 10.4, "rev-vdW-DF2": 9.4, "RPBE": 9.7, "spread_in_decades": 1.0}}, "landing_from_above": {"height_A": 0.48, "nearest_neighbours_A": {"Se": [2.58, 2.67, 2.73, 3.02], "W": [2.86, 2.97, 3.26, 3.52]}, "guest_hirshfeld_moment_muB": 0.1, "guest_bader_charge_e": 1.54, "largest_move_of_a_sheet_atom_A": 0.76, "cell_moment_muB": {"r²SCAN+rVV10": 1.0, "HSE06+rVV10": 1.0, "rev-vdW-DF2": 1.0, "RPBE": 1.0}, "highest_filled_and_lowest_empty_level_from_the_upper_vacuum_eV": {"r²SCAN+rVV10": [-5.08, -4.72], "HSE06+rVV10": [-5.32, -4.64]}}, "landing_from_below": {"height_A": -1.19, "nearest_neighbours_A": {"Se": [2.53, 2.53, 2.65], "W": [2.9, 2.9, 3.51, 3.51]}, "guest_hirshfeld_moment_muB": 0.0, "guest_bader_charge_e": 1.55, "largest_move_of_a_sheet_atom_A": 0.57, "cell_moment_muB": {"r²SCAN+rVV10": 1.0, "HSE06+rVV10": 1.0, "rev-vdW-DF2": 1.0, "RPBE": 1.0}, "highest_filled_and_lowest_empty_level_from_the_upper_vacuum_eV": {"r²SCAN+rVV10": [-5.19, -4.77], "HSE06+rVV10": [-5.4, -4.67]}}, "top_of_the_path": {"height_A": -0.74, "nearest_neighbours_A": {"Se": [2.53, 2.55, 2.62], "W": [2.93, 3.06, 3.27]}, "guest_hirshfeld_moment_muB": 0.01, "guest_bader_charge_e": 1.58, "largest_move_of_a_sheet_atom_A": 0.77, "cell_moment_muB": {"r²SCAN+rVV10": 1.0, "HSE06+rVV10": 1.0, "rev-vdW-DF2": 1.0, "RPBE": 1.0}, "highest_filled_and_lowest_empty_level_from_the_upper_vacuum_eV": {"r²SCAN+rVV10": [-5.21, -4.9], "HSE06+rVV10": [-5.45, -4.79]}, "energy_of_bending_the_sheet_alone_eV": 1.6}, "path": {"about": "From above to below, in r²SCAN+rVV10, without the finer mesh. Energies count from the landing from above, and the images' include the smearing's entropy.", "steps": [{"minimum_eV": 0.0, "height_A": 0.48, "nearest_neighbours_A": {"Se": [2.58, 2.67, 2.73, 3.02], "W": [2.86, 2.97, 3.26, 3.52]}}, {"hop": "climbed", "top_eV": 0.45, "images_height_A": [0.48, 0.32, -0.16, -0.74, -1.19], "images_eV": [0.0, 0.07, 0.23, 0.45, 0.37], "images_cell_moment_muB": [1.0, 1.0, 1.0, 1.0, 1.0]}, {"minimum_eV": 0.37, "height_A": -1.19, "nearest_neighbours_A": {"Se": [2.53, 2.53, 2.65], "W": [2.9, 2.9, 3.51, 3.51]}}], "crosses_this_far_from_the_axis_A": 0.3}, "structures": {"about": "Cartesian positions in Å, from r²SCAN+rVV10, of the guest and of 24 of the sheet's atoms about its way.", "cell": [[14.846, 8.572, 0.0], [-14.846, 8.572, 0.0], [0.0, 0.0, 17.0]], "empty": ["W 3.30 0.01 -0.01", "Se 4.90 -0.91 1.67", "Se 4.91 -0.97 -1.68", "Se -3.05 1.76 1.53", "Se -3.29 1.90 -1.81", "Se 1.18 -0.68 0.91", "W -1.62 2.91 -0.21", "Se 0.07 1.68 -1.38", "Se -1.61 4.69 1.58", "W 1.68 2.93 -0.11", "Se 3.20 1.92 1.63", "Se 3.30 1.84 -1.72", "Se 1.62 4.75 1.62", "Se 1.69 4.78 -1.76", "W -1.69 -2.92 -0.11", "Se -0.06 -3.73 1.63", "Se 0.05 -3.77 -1.72", "W 1.64 -2.86 -0.01", "Se 3.24 -3.79 1.67", "Se 3.29 -3.77 -1.68", "Se -3.30 -3.78 1.62", "Se -4.87 -0.95 1.58", "W -3.34 -0.05 -0.21", "Se -1.42 -0.90 -1.38"], "landing_from_above": ["Sc -0.46 0.41 0.48", "W 3.28 -0.08 0.09", "Se 4.94 -0.93 1.73", "Se 4.87 -0.99 -1.63", "Se -2.97 1.73 1.53", "Se -3.29 1.89 -1.84", "Se 1.48 -0.88 1.59", "W -1.60 2.93 -0.24", "Se 0.04 1.82 -1.73", "Se -1.61 4.71 1.54", "W 1.57 2.89 -0.11", "Se 3.17 1.93 1.62", "Se 3.24 1.78 -1.65", "Se 1.58 4.74 1.59", "Se 1.67 4.76 -1.77", "W -1.73 -2.81 -0.12", "Se -0.09 -3.71 1.61", "Se 0.09 -3.70 -1.65", "W 1.73 -2.82 0.09", "Se 3.28 -3.83 1.73", "Se 3.30 -3.74 -1.64", "Se -3.31 -3.74 1.60", "Se -4.86 -0.96 1.56", "W -3.30 -0.09 -0.22", "Se -1.48 -0.93 -1.66"], "landing_from_below": ["Sc 0.60 -0.35 -1.06", "W 3.28 -0.08 0.04", "Se 4.91 -0.92 1.73", "Se 4.91 -1.00 -1.63", "Se -3.06 1.77 1.51", "Se -3.33 1.92 -1.82", "Se 1.33 -0.77 1.46", "W -1.62 2.88 -0.23", "Se 0.02 1.99 -1.85", "Se -1.59 4.66 1.55", "W 1.62 2.90 -0.19", "Se 3.16 1.91 1.59", "Se 3.28 1.78 -1.72", "Se 1.60 4.70 1.57", "Se 1.70 4.80 -1.79", "W -1.70 -2.85 -0.19", "Se -0.08 -3.69 1.59", "Se 0.10 -3.73 -1.72", "W 1.71 -2.80 0.04", "Se 3.26 -3.79 1.73", "Se 3.33 -3.75 -1.63", "Se -3.27 -3.74 1.57", "Se -4.83 -0.96 1.55", "W -3.30 -0.04 -0.23", "Se -1.71 -1.01 -1.85"], "top_of_the_path": ["Sc 0.41 -0.11 -0.66", "W 3.25 -0.06 0.06", "Se 4.91 -0.92 1.73", "Se 4.89 -0.98 -1.62", "Se -3.05 1.76 1.49", "Se -3.32 1.91 -1.83", "Se 1.42 -0.84 1.63", "W -1.60 2.87 -0.26", "Se 0.04 2.03 -1.96", "Se -1.59 4.65 1.53", "W 1.62 2.89 -0.19", "Se 3.17 1.93 1.60", "Se 3.29 1.79 -1.70", "Se 1.61 4.70 1.57", "Se 1.71 4.80 -1.79", "W -1.73 -2.87 -0.17", "Se -0.08 -3.71 1.60", "Se 0.10 -3.73 -1.68", "W 1.71 -2.78 0.06", "Se 3.26 -3.80 1.74", "Se 3.31 -3.73 -1.63", "Se -3.29 -3.75 1.59", "Se -4.84 -0.95 1.55", "W -3.31 -0.05 -0.24", "Se -1.67 -1.02 -1.81"]}, "run_times": ["relaxation with r²SCAN+rVV10 in our DFT code (3 atoms): 8 s on 8 vCPUs (AMD EPYC).", "starting structures, relaxed by the learned potential PET-MAD-S 1.6 (77 atoms): 71 s on 4 vCPUs (AMD EPYC).", "r²SCAN+rVV10 relaxations in our DFT code, with searches for lower electronic states, 32 runs (77 to 78 atoms): 154 to 2,177 s each on 16 vCPUs (AMD EPYC, AMD EPYC 9755, Intel Xeon).", "a search for resting places and paths, by the learned potential PET-MAD-S 1.6 (78 atoms): 180 s on 8 vCPUs (Intel Xeon).", "r²SCAN+rVV10 climbing elastic band in our DFT code, with a search for lower electronic states at its top (78 atoms): 4,126 s on 16 vCPUs (AMD EPYC 9755).", "single points in our DFT code, with searches for lower electronic states, by r²SCAN+rVV10, rev-vdW-DF2, RPBE, 8 runs (1 to 78 atoms): 42 to 2,610 s each on 16 vCPUs (AMD EPYC, AMD EPYC 9755, Intel Xeon 6975P-C).", "HSE06+rVV10 single point in our DFT code, started from r²SCAN+rVV10's, with searches for lower electronic states, 3 runs (78 atoms): 94 to 110 s each on one H100.", "single points in our DFT code, with searches for lower electronic states, by r²SCAN+rVV10 (77 atoms): 1,561 s on 16 vCPUs (AMD EPYC 9755).", "HSE06+rVV10 single point in our DFT code, started from r²SCAN+rVV10's, with searches for lower electronic states, 2 runs (1 to 77 atoms): 17 to 62 s each on one H200.", "r²SCAN+rVV10 relaxation of the solid metal in our DFT code (2 atoms): 19 s on 8 vCPUs (AMD EPYC)."]}